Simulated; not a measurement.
{"property": "formation energy and charge levels of a defect in a 2D semiconductor or insulator", "host": "monolayer GeS (puckered)", "formula": "GeS", "defect": "Cu on a site of Ge", "symbol": "Cu_Ge", "series": ["Atoms on a site of Ge, in monolayer GeS, with what is put in changing", "Monolayers with Cu on the site of a cation, with the host changing"], "method": "Plane-wave PAW DFT in our DFT code, on a free-standing monolayer that repeats only in its plane, with no symmetry and no vibrations. r²SCAN+rVV10 made 82 rough relaxations in a cell of 48 sites at one k-point, from different sites, remade bonds, random moves and net spins, and from the lowest neutral shapes among 120 relaxations in a learned potential. The search had no starts from the learned potential PET-MAD. In 3,051 other cases its starts gave a neutral form over 0.1 eV (4% of a typical gap) below the other first starts' in 1.0%, and such a form of another defect in 2.4%. That test covered only neutral states. r²SCAN+rVV10 relaxed the lowest few at each charge in the main cell of 100 sites at Γ, and HSE06, which has no dispersion here, relaxed the lowest few of those, and each charge's shape at the next. r²SCAN+rVV10 also tried HSE06's lowest. rev-vdW-DF2 relaxed only r²SCAN+rVV10's lowest, or failing that HSE06's. Each of these three functionals has its own lattice, which is held. Forces were brought under 0.025 eV/Å. The charges from −2 to +2 were tried. The screened hybrid is a single point on HSE06's structure. It is r²SCAN with a share of exact exchange that follows the sheet's calculated screening, from 12% at short range to 100% at long range. Spin–orbit coupling is only in the values that name it, which are single points with any moment along the normal. Each listed charge's lowest state in the main cell was tested by our DFT code's search for lower electronic states. A charged cell is corrected to a lone defect by our own form of the dielectric-slab correction (after Komsa and others, Phys. Rev. X 4, 031044), with r²SCAN+rVV10's static polarisabilities and the far atoms' potentials.", "lab_check_and_known_error": "This kind missed its lab check for levels, sites and ionisation energies, and passed it for the type of doping. The levels were measured by tunnelling in Mo and W dichalcogenides on substrates, while these sheets are free, and are themselves uncertain by 0.1 to 0.35 eV. With spin–orbit shifts added, HSE06's one-electron levels missed 21 measured depths by 0.30 eV on average (14% of the gap, against a mark of 10%), mostly by being shallower, and ordered 87% of clearly different pairs rightly. Its charge transition levels missed 12 by 0.29 eV (15%), the screened hybrid's by 0.27 (14%), and both ordered only 55% rightly. HSE06 had the measured type of doping in 24 of 26 cases, and the site, shape or spin in 10 of 14, some of them measured on thicker crystals, and two hosts' ionisation energies missed by 3% on average. Before doubtful measurements were set aside those were 25 of 29, 10 of 15 and, for three hosts, 6%. No formation energy was checked against a measurement. In r²SCAN+rVV10, and mostly in Mo and W dichalcogenides, a cell about twice as large moved formation energies and levels by 0.02 eV on average (under 1% of the mean energy or gap), though a shallow carrier's can move by 0.2. In that functional VASP repeated 49 formation energies to 0.02 eV on average (0.7% of their mean size), and 99 levels to under 0.01 eV (0.3% of the gap). In 59 cases from across this kind, a search with three times the starts found an HSE06 state that was over 0.1 eV lower (4% of a typical gap) at 10 of 195 charges, by up to 0.85 eV, though at none in a Mo or W dichalcogenide.", "definitions": "A defect counts as named while its guests stay near their sites and no other atom leaves its own by most of a bond. Other defects of the same atoms, such as swaps, weren't searched in full. Charge transition levels are thermodynamic, between the lowest shapes and spins found at each charge, and include the weakly screened energy of charging a sheet in vacuum. Of the band gaps, only the screened hybrid's and G₀W₀'s have that energy too, so a level just beyond another method's edge (a negative depth) can be inside a free sheet's gap. The screened hybrid's depths can be a few tenths of an eV too large, as its gap is mostly wider than G₀W₀'s and lacks spin–orbit coupling. A substrate or a dielectric would narrow the gap, and make donors and acceptors shallower. A carrier spreads over the cell if its mean weight on the outer half of the atoms is over 60% of that on all. A charge that is only such a carrier isn't counted, and a method that doesn't hold a charge has no value for its levels. A defect that is positive at mid-gap acts as a donor, and one that is negative as an acceptor, while a neutral one may still be a deep trap. There two charges are given where a level lies within 0.1 eV, and a neutral defect's spread carrier counts as given up. The screening length is 2π times the in-plane polarisability. One-electron levels are Kohn–Sham eigenvalues above that method's valence band, aligned by the far atoms with no charge correction. They're among the ten bands on either side of the last filled one, less those that spread over the cell. Without spin or spin–orbit coupling each holds two electrons. HSE06's solid reservoirs have r²SCAN+rVV10's cells, which are scaled to its own minimum unless they hold layers, chains or molecules. In a limit that is rich in one of the host's elements, the monolayer sets the other's, and no further compound is considered. A method in which the monolayer is unstable against its elements has no such limits. Heights count from the bent sheet, and nearest atoms are in Å from the defect's middle, with z along the normal. Moments are Hirshfeld's. A small v is a vacancy.", "notes": ["Cu_Ge(+1) is counted, in r²SCAN+rVV10 and the runs that start from it, with another shape. There: One Cu lies 0.69 Å inwards and 0.60 Å sideways from a site of Ge, with 3 S at 2.17 (×2) and 2.19 Å. The sheet bends by 0.3 Å across the cell.", "At the charge +2, r²SCAN+rVV10 didn't hold a further hole at the defect.", "At the charge -2, r²SCAN+rVV10 didn't hold a further electron at the defect.", "In HSE06 the charge +1 is stable over less than 0.15 eV, which is within the method's error."], "host_values": {"lattice_constants_Å": {"HSE06": [3.543, 4.653], "r²SCAN+rVV10": [3.533, 4.606], "rev-vdW-DF2": [3.67, 4.376]}, "bonds_in_HSE06_Å": {"Ge–S": [2.4, 2.41]}, "band_gap_eV": {"HSE06": 2.46, "screened hybrid": 3.46, "r²SCAN+rVV10": 1.98, "rev-vdW-DF2": 1.65, "r²SCAN+rVV10 with spin–orbit coupling": 1.96, "G₀W₀ from r²SCAN, on HSE06's structure": 3.44}, "valence_band_from_the_vacuum_eV": {"HSE06": -5.59, "screened hybrid": -6.14, "r²SCAN+rVV10": -5.34, "rev-vdW-DF2": -5.16, "r²SCAN+rVV10 with spin–orbit coupling": -5.34}, "static_screening_length_in_r²SCAN+rVV10_Å": 34.8, "carriers_trapped_by_the_perfect_sheet": {"about": "In the same cells and methods, the sheet with no defect was searched for a pair of holes or of electrons that traps itself, from joined atoms and broken bonds, and in HSE06 for a single carrier, from a few distortions. A positive depth means that they are lower trapped than in the band, and a negative one that the state is metastable. No barrier to trapping was calculated, and none of this was checked against a measurement.", "states": [{"carriers": "an electron", "structure_in_HSE06": "No bond is made or broken. The sheet bends by 0.1 Å across the cell. The largest moment is 0.28 μB, on Ge.", "transition": "(0/-1)", "below_the_conduction_band_eV": {"HSE06": -0.33, "screened hybrid": 0.19}}, {"carriers": "two electrons", "structure_in_HSE06": "One S lies 0.87 Å outwards and 0.64 Å sideways from a site of S, with 2 Ge at 2.31 Å. From it, that site's other neighbours are 1 Ge at 3.06 Å. Of the host's atoms, these have drawn apart: Ge–S from 2.41 to 3.12 Å and Ge–S from 2.41 to 3.13 Å. The sheet bends by 0.4 Å across the cell.", "transition": "(0/-2)", "below_the_conduction_band_eV": {"HSE06": -0.29, "screened hybrid": 0.2, "r²SCAN+rVV10": -0.5}}, {"carriers": "a hole", "structure_in_HSE06": "No bond is made or broken. The sheet bends by 0.2 Å across the cell. The largest moment is 0.40 μB, on Ge.", "transition": "(+1/0)", "above_the_valence_band_eV": {"HSE06": -0.45, "screened hybrid": 0.01}}, {"carriers": "two holes", "structure_in_HSE06": "One S lies 0.40 Å outwards and 1.13 Å sideways from a site of S, with 3 Ge at 2.27, 2.50 and 2.58 Å. From it, that site's other neighbours are 1 Ge at 4.03 Å. The sheet bends by 0.5 Å across the cell.", "transition": "(+2/0)", "above_the_valence_band_eV": {"HSE06": -0.61, "screened hybrid": -0.24, "r²SCAN+rVV10": -0.97}}]}, "formation_energy_eV_per_formula_unit": {"HSE06": -0.44, "r²SCAN+rVV10": -0.32, "rev-vdW-DF2": -0.46}}, "formation_energy_when_neutral_eV": {"from fcc Cu and diamond-structure Ge": {"HSE06": 0.57, "r²SCAN+rVV10": 0.6, "rev-vdW-DF2": 0.72}, "on the two limits": "They are lower bounds, since a guest's own compounds with the host's elements may form first, which can raise them by several eV.", "Ge-rich, with Cu from fcc Cu": {"HSE06": 0.57, "r²SCAN+rVV10": 0.6, "rev-vdW-DF2": 0.72}, "S-rich, with Cu from fcc Cu": {"HSE06": 0.12, "r²SCAN+rVV10": 0.28, "rev-vdW-DF2": 0.26}}, "charge_with_the_Fermi_level_at_mid_gap": {"HSE06": "-1", "screened hybrid": "-1", "r²SCAN+rVV10": "-1", "rev-vdW-DF2": "-1"}, "charges_stable_within_the_gap": {"HSE06": [1, 0, -1], "screened hybrid": [1, 0, -1]}, "charge_transition_levels": [{"transition": "(+1/0)", "caution": "Some of these results are doubtful; see the notes after them.", "from_the_vacuum_eV": {"HSE06": -5.52, "screened hybrid": -5.7, "r²SCAN+rVV10": -5.56, "rev-vdW-DF2": -5.3, "r²SCAN+rVV10 with spin–orbit coupling": -5.56}, "above_the_valence_band_eV": {"HSE06": 0.07, "screened hybrid": 0.44, "r²SCAN+rVV10": -0.23, "rev-vdW-DF2": -0.15, "r²SCAN+rVV10 with spin–orbit coupling": -0.23}, "below_the_conduction_band_eV": {"HSE06": 2.38, "screened hybrid": 3.02, "r²SCAN+rVV10": 2.21, "rev-vdW-DF2": 1.8, "r²SCAN+rVV10 with spin–orbit coupling": 2.18}, "notes_on_the_results": {"caution": ["The defect overlaps its images, so this value depends on the cell's size. In r²SCAN+rVV10 it moves by -0.19 eV from Γ to the zone's boundary. At the charge +1, r²SCAN+rVV10 has another shape or spin than HSE06, and rev-vdW-DF2 starts from that."]}}, {"transition": "(0/-1)", "from_the_vacuum_eV": {"HSE06": -4.85, "screened hybrid": -4.85, "r²SCAN+rVV10": -4.66, "rev-vdW-DF2": -4.53, "r²SCAN+rVV10 with spin–orbit coupling": -4.65}, "above_the_valence_band_eV": {"HSE06": 0.74, "screened hybrid": 1.29, "r²SCAN+rVV10": 0.68, "rev-vdW-DF2": 0.62, "r²SCAN+rVV10 with spin–orbit coupling": 0.68}, "below_the_conduction_band_eV": {"HSE06": 1.71, "screened hybrid": 2.17, "r²SCAN+rVV10": 1.3, "rev-vdW-DF2": 1.03, "r²SCAN+rVV10 with spin–orbit coupling": 1.27}}], "agreement_of_the_methods": "HSE06, r²SCAN+rVV10 and rev-vdW-DF2 agree on the sign of the formation energy from the elements, and span 0.15 eV, or 21% of the largest. HSE06, screened hybrid, r²SCAN+rVV10 and rev-vdW-DF2 agree on its charge at mid-gap. From the vacuum, the 4 functionals' (+1/0) levels span 0.40 eV, or 16% of HSE06's gap. From the vacuum, the 4 functionals' (0/-1) levels span 0.32 eV, or 13% of HSE06's gap.", "states": [{"charge": 1, "method": "HSE06", "net_spin_μB": 0, "structure": "One Ge lies 1.00 Å inwards and 0.74 Å sideways from a site of Ge, with 3 S at 2.15 and 2.19 (×2) Å and 1 Cu at 2.44 Å. One Cu lies 0.96 Å inwards and 0.29 Å sideways from a site of Ge, with 3 S at 2.24 and 2.28 (×2) Å and 1 Ge at 2.44 Å. Those two sites are 3.91 Å apart. The sheet bends by 0.2 Å across the cell.", "Bader_charges_e": ["Ge +1.27", "Cu +0.46"], "one_electron_levels_in_the_gap_eV": {"HSE06": ["1.54: empty, 43% on Ge, 43% on S, 14% on Cu", "2.33: empty, 51% on S, 48% on Ge"], "r²SCAN+rVV10 with spin–orbit coupling": ["0.18 (×2): empty"]}, "charge_correction_eV": 0.65, "nearest_atoms": ["Ge 0.47 0.37 -0.35", "Cu -1.04 -1.47 0.20", "S -1.25 -0.05 -1.57", "S 0.51 1.86 1.25", "S 2.40 -0.45 -0.97", "S 0.62 -2.75 1.01", "S -2.90 -2.70 0.66", "Ge 0.65 -3.59 -1.31", "Ge 2.50 -1.39 1.41", "Ge -2.96 -3.62 -1.53", "Ge -4.65 -1.15 1.04", "S 2.31 4.12 -0.99", "S -1.21 4.17 -1.02", "Ge 4.16 1.33 -1.23", "S -3.02 1.90 0.92"], "next_states_found": [{"higher_by_eV": {"HSE06": 0.32}, "net_spin_μB": 0, "structure": "One Cu lies 0.66 Å inwards and 0.62 Å sideways from a site of Ge, with 3 S at 2.19 (×2) and 2.23 Å. The sheet bends by 0.4 Å across the cell."}]}, {"charge": 0, "method": "HSE06", "net_spin_μB": 1, "structure": "One Cu lies 0.61 Å inwards and 0.59 Å sideways from a site of Ge, with 3 S at 2.20 (×2) and 2.23 Å. The sheet bends by 0.2 Å across the cell.", "largest_moments_μB": ["Cu 0.28", "S 0.14", "S 0.10", "S 0.10", "Ge 0.06", "Ge 0.05"], "Bader_charges_e": ["Cu +0.59"], "one_electron_levels_in_the_gap_eV": {"HSE06": ["0.62: down, empty, 51% on S, 26% on Cu, 23% on Ge"], "r²SCAN+rVV10 with spin–orbit coupling": ["0.30: empty"]}, "nearest_atoms": ["Cu 0.00 0.00 0.62", "S -1.91 -1.05 0.90", "S 1.91 -1.05 0.90", "S 0.00 1.43 -1.10", "Ge -1.85 -1.75 -1.39", "Ge 1.85 -1.75 -1.40", "S -1.78 3.62 1.02", "S 1.78 3.62 1.03", "Ge 3.60 0.57 1.21", "Ge -3.60 0.58 1.21", "S 0.00 -3.29 -1.10"], "next_states_found": [{"higher_by_eV": {"HSE06": 0.4}, "net_spin_μB": 1, "structure": "One Ge lies 1.58 Å inwards and 0.91 Å sideways from a site of Ge, with 3 S at 2.25 and 2.27 (×2) Å and 1 Cu at 2.40 Å. One Cu lies 0.73 Å inwards and 0.49 Å sideways from a site of Ge, with 3 S at 2.26, 2.30 and 2.37 Å and 1 Ge at 2.40 Å. Those two sites are 3.91 Å apart. The sheet bends by 0.3 Å across the cell."}]}, {"charge": -1, "method": "HSE06", "net_spin_μB": 0, "structure": "One Cu lies 0.81 Å inwards and 0.52 Å sideways from a site of Ge, with 3 S at 2.22 and 2.27 (×2) Å. The sheet bends by 0.2 Å across the cell.", "Bader_charges_e": ["Cu +0.46"], "one_electron_levels_in_the_gap_eV": {"HSE06": ["0.20: filled, 56% on S, 30% on Ge, 14% on Cu"], "r²SCAN+rVV10 with spin–orbit coupling": ["0.19 (×2): filled", "0.37 (×2): filled"]}, "charge_correction_eV": 0.67, "nearest_atoms": ["Cu 0.00 0.00 0.38", "S 0.00 1.38 -1.35", "S -1.85 -1.18 0.98", "S 1.85 -1.18 0.98", "Ge 1.82 -1.83 -1.29", "Ge -1.82 -1.83 -1.29", "S -1.77 3.52 0.86", "S 1.77 3.52 0.86", "Ge -3.52 0.46 1.16", "Ge 3.52 0.46 1.16", "S 0.00 -3.44 -1.03"]}], "run_times": ["r²SCAN+rVV10 single point in our DFT code (48 atoms): 17 s on 4 vCPUs (AMD EPYC).", "r²SCAN+rVV10 rough relaxations of the search, up to eight in turn, in our DFT code, 18 runs (48 atoms): 75 to 1,916 s each on 4 vCPUs (AMD EPYC 9755).", "relaxations with a learned potential, and not DFT (48 atoms): 5 s on one shared H100.", "r²SCAN+rVV10 single point in our DFT code, 5 runs (100 atoms): 32 to 128 s each on 16 vCPUs (AMD EPYC, AMD EPYC 9755, Intel Xeon).", "r²SCAN+rVV10 relaxation in our DFT code, 9 runs (100 atoms): 102 to 578 s each on 16 vCPUs (AMD EPYC 9755, Intel Xeon 6975P-C).", "HSE06 single point in our DFT code (100 atoms): 12 s on one H200.", "HSE06 relaxation in our DFT code, 8 runs (100 atoms): 12 to 22 s each on one H100.", "HSE06 search for a lower electronic state in our DFT code, 3 runs (100 atoms): 30 to 35 s each on one H100.", "r²SCAN+rVV10 search for a lower electronic state in our DFT code, 3 runs (100 atoms): 253 to 526 s each on 16 vCPUs (AMD EPYC 9755).", "screened hybrid single point in our DFT code (100 atoms): 23 s on one H200.", "screened hybrid single point with a search for a lower electronic state in our DFT code, 3 runs (100 atoms): 39 to 121 s each on one H100.", "rev-vdW-DF2 single point in our DFT code (100 atoms): 49 s on 16 vCPUs (Intel Xeon).", "rev-vdW-DF2 relaxation with a search for a lower electronic state in our DFT code, 3 runs (100 atoms): 113 to 282 s each on 16 vCPUs (AMD EPYC 9755).", "r²SCAN+rVV10 spin–orbit single point in our DFT code (100 atoms): 9 s on one H200.", "r²SCAN+rVV10 spin–orbit single point with a search for a lower electronic state in our DFT code, 3 runs (100 atoms): 15 to 39 s each on one H100."]}